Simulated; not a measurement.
{"molecule": "GaMe2(CH2SiMe3)", "what": "The cross section and rate for the ionisation of dimethyl(trimethylsilylmethyl)gallium by electrons, with its polarisability, in the gas", "formula": "C6H17GaSi", "ligands": {"Me": "methyl", "CH2SiMe3": "trimethylsilylmethyl"}, "about": "Each species is calculated as one molecule in vacuum, in its lowest form found. Molecules are chosen to fill series, and some have never been made.", "series": ["The ions of MMe2(CH2SiMe3), in the gas", "The ions of GaMe2X, in the gas"], "method": {"structure": "The lowest form found of the neutral, a singlet, from starts that the learned potential OrbMol-v2 proposed. It was relaxed in ωB97X-D3(BJ), in PySCF.", "cross_section": "The binary-encounter-Bethe (BEB) model of Kim and Rudd (Phys. Rev. A 50, 3954), a formula with no fitted constant, on the binding and kinetic energies of Hartree–Fock orbitals from PySCF 2.15.1. Those are in def2-TZVP. The level with the largest share (99%) of the orbital that ωB97X-D3(BJ)'s ion lacks is moved to ωB97M-V's vertical ionisation energy, as is any that lies above that, and the others keep Hartree–Fock's energies, which are often too deep. The rates depend strongly on those levels, so they're rougher than the peak. It's the total over all the ions that a collision gives, but leaves out excitation followed by autoionisation. Orbitals of like energies are listed together. Atoms beyond Ne have that basis uncontracted, and SBKJC core potentials, after Huo and Kim (Chem. Phys. Lett. 319, 576). Ionisation from those cores is left out.", "on_G₀W₀'s_levels": "The same sum, on ωB97X-D3(BJ)'s orbitals in that basis, with their binding energies from PySCF's G₀W₀ (density-fitted, by analytic continuation), and with no level moved. Each estimates a band of the photoelectron spectrum, without spin–orbit coupling, though beyond about 20 eV a real band often breaks up into satellites. Levels that DFT puts deeper than 40 eV only keep DFT's energies, and are marked so. A level's make-up is Löwdin's, in the free atoms' orbitals.", "dipole_and_polarisability": "ωB97M-V without its VV10 term, in PySCF, with all electrons in x2c-TZVPPall and diffuse functions. The polarisability is the electronic part alone, from the dipole in small static fields."}, "checks_against_measurements": ["On 13 measured peak cross sections of main-group molecules (etchants, CO2 and halides of Si, Ga, Ge and Sn), BEB on Hartree–Fock's levels is off by a mean of 1.54 Å² (20.6%), and it misses the limits that were set beforehand (20% in values, 50% in their differences, and 85% of those with the right sign). Its mean signed error is -9.8%, and its largest is 3.71 Å². Its differences between related molecules are 38% off, and 10 of the 11 that are clearly not zero have the right sign. On those 13, BEB on G₀W₀'s levels is off by 22.7%, and misses the limits too. On 7 more (alcohols, oxides of nitrogen and C2H2), which are too few to judge, the two are off by 12.5% and 20.6%, or 16.1% and 19.5% with a rough value for SiMe4.", "The rates, and the cross sections away from the peak, aren't checked.", "On 240 measured photoelectron bands up to 20 eV, of 50 small closed-shell molecules with no metal (matched in order), G₀W₀ is off by a mean of 0.24 eV (1.6%) and at most 1.0 eV, which passes the limit of 3% that was set beforehand. On 58 measured first bands of closed shells, many with heavy atoms, G₀W₀ is off by a mean of 0.15 eV (1.3%) and at most 0.5 eV, which passes the limit of 3% that was set beforehand. Radicals' aren't checked.", "On 16 measured polarisabilities (of hydrides, halides, three metallocenes and OsO4), ωB97M-V is off by a mean of 0.31 Å³ (3.6%), which passes the limit of 6% that was set beforehand, as do its trends. It had no case like this one, so this counts as unchecked."], "vertical_ionisation_energy_eV": {"ωB97M-V": 9.03, "PBE0-D3(BJ)": 8.74, "r²SCAN-D4": 8.55, "B2GP-PLYP-D3(BJ)": 8.96}, "Hartree–Fock_orbitals_[binding_eV,kinetic_eV,electrons]": [[9.9, 34.4, 2, "moved to the ionisation energy"], [10.3, 34.9, 2], [11.5, 29.0, 4], [12.1, 29.0, 2], [14.3, 26.5, 10], [14.7, 25.1, 6], [15.0, 24.6, 2], [15.4, 23.1, 6], [16.8, 20.9, 2], [24.3, 38.0, 4], [25.0, 33.7, 6], [26.4, 28.2, 2], [31.1, 347.5, 10], [122.2, 166.8, 6], [178.2, 88.6, 2], [304.6, 435.9, 12]], "BEB_cross_section_Å²": {"10 eV": 0.157, "12 eV": 0.781, "15 eV": 2.69, "20 eV": 8.34, "30 eV": 16.1, "50 eV": 22.3, "70 eV": 23.5, "100 eV": 22.7, "200 eV": 17.9, "500 eV": 10.6, "1000 eV": 6.45}, "its_peak": {"eV": 72, "Å²": 23.5}, "BEB_rate_coefficient_for_Maxwellian_electrons_m³_per_s": {"kT = 2 eV": {"value": 5e-16, "with_the_methods'_highest_and_lowest_ionisation_energies": [5e-16, 5.8e-16]}, "kT = 3 eV": {"value": 4.2e-15, "with_the_methods'_highest_and_lowest_ionisation_energies": [4.2e-15, 4.6e-15]}, "kT = 5 eV": {"value": 2.9e-14, "with_the_methods'_highest_and_lowest_ionisation_energies": [2.9e-14, 3e-14]}, "kT = 10 eV": {"value": 1.6e-13, "with_the_methods'_highest_and_lowest_ionisation_energies": [1.6e-13, 1.6e-13]}}, "on_G₀W₀'s_levels": {"G₀W₀_levels_[binding_eV,kinetic_eV,electrons,make-up]": [[9.3, 36.6, 2, "76% C 2p"], [9.7, 37.6, 2, "73% C 2p"], [10.7, 29.7, 4, "69% C 2p"], [11.2, 30.5, 2, "66% C 2p"], [13.5, 27.3, 10, "58% C 2p, 38% H 1s"], [13.8, 25.8, 6, "59% C 2p, 33% H 1s"], [14.2, 24.4, 4, "60% C 2p, 32% H 1s"], [14.5, 23.5, 4, "58% C 2p, 28% H 1s"], [15.4, 21.6, 2, "59% C 2p, 21% Si 3s"], [21.0, 47.4, 2, "49% C 2s, 30% H 1s"], [21.5, 50.3, 2, "48% C 2s, 37% H 1s"], [21.9, 35.3, 4, "51% C 2s, 37% H 1s"], [21.9, 42.1, 2, "49% C 2s, 35% H 1s"], [23.0, 34.7, 2, "46% C 2s, 30% H 1s"], [25.2, 341.4, 10, "96% Ga 3d"], [104.5, 165.6, 6, "100% Ga 3p", "DFT's"], [155.3, 87.9, 2, "99% Ga 3s", "DFT's"], [278.7, 435.5, 12, "99% C 1s", "DFT's"]], "BEB_cross_section_Å²": {"10 eV": 0.142, "12 eV": 1.09, "15 eV": 3.79, "20 eV": 10.1, "30 eV": 18.7, "50 eV": 25.1, "70 eV": 26.2, "100 eV": 25.1, "200 eV": 19.7, "500 eV": 11.6, "1000 eV": 7.08}, "its_peak": {"eV": 70, "Å²": 26.2}, "BEB_rate_coefficient_for_Maxwellian_electrons_m³_per_s": {"kT = 2 eV": 6.4e-16, "kT = 3 eV": 5.4e-15, "kT = 5 eV": 3.6e-14, "kT = 10 eV": 1.9e-13}, "agreement": "Its first level, at 9.26 eV, is 3% above ωB97M-V's vertical ionisation energy. Its peak is 11% above that on Hartree–Fock's levels, and its rate at kT = 3 eV is 26% above theirs."}, "in_ωB97M-V": {"dipole_moment_D": 0.3, "mean_polarisability_Å³": 19.2}, "atoms_in_ωB97X-D3(BJ)_Å": "Ga 0.000 0.000 0.000; C -0.460 1.911 -0.157; H -0.617 2.186 -1.214; H -1.407 2.125 0.368; H 0.318 2.570 0.258; C -1.175 -1.348 -0.832; H -0.817 -2.377 -0.678; H -2.200 -1.274 -0.431; H -1.249 -1.170 -1.918; C 3.153 1.032 -1.227; Si 3.012 -0.633 -0.367; C 2.577 -1.935 -1.647; C 4.662 -1.063 0.413; C 1.652 -0.545 0.905; H 2.231 1.290 -1.774; H 3.981 1.034 -1.954; H 3.341 1.838 -0.499; H 2.436 -2.921 -1.175; H 3.375 -2.034 -2.401; H 1.644 -1.688 -2.180; H 4.953 -0.307 1.161; H 4.614 -2.038 0.923; H 5.462 -1.115 -0.344; H 1.535 -1.536 1.375; H 1.930 0.189 1.679", "run_times": ["ωB97X-D3(BJ) relaxations of a neutral species, with its vibrations, and its single points in four functionals and with spin–orbit coupling, and its ions at that structure, its Hartree–Fock orbitals and its dipole in small fields, in PySCF (25 atoms): 1,444 s on 8 vCPUs (AMD EPYC).", "ωB97X-D3(BJ) single points of a neutral and its cation, with the neutral's Hartree–Fock orbitals and G0W0 levels, in PySCF (25 atoms): 309 s on 8 vCPUs (AMD EPYC)."]}